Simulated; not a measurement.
{"material": "amorphous Hf₀.₇Zr₀.₃O₁.₄₅N₀.₃₆ on GaN", "family": "amorphous insulators on GaN and silicon carbide", "design": {"channel": "GaN", "host": "Hf", "guest": "Zr", "share": 0.3, "nitrogen": 0.2}, "what": "one periodic stack of amorphous Hf₀.₇Zr₀.₃O₁.₄₅N₀.₃₆ and GaN(0001), with two interfaces", "formula": "Ga120Hf28Zr12H18N136O65", "method": "Quenched from the melt with the learned potential PET-MAD, and partly relaxed in r²SCAN with the channel's inner planes held. The barriers use this stack's line-up, HSE06 edges for the channel, and dielectric-dependent PBE0 edges for the vibrating glass. The channel is two mirrored halves, whose backs are capped with hydrogen and face each other across a gap.", "check_against_measurements": {"summary": "Barriers for holes were compared with 18 photoemission values from three groups, mostly of simple oxides on GaN. A change of insulator within one group's values was 0.63 eV off, against 1.03 eV for predicting no change, but among the metal oxides alone it was hardly better than predicting no change. Barriers for electrons failed the same check (1.6 eV off, no better than no change), and oxynitrides, the interface's own dipole and the other properties are unchecked.", "properties": {"barrier for holes": {"bar": "missed, with an error in a change of 0.63 eV, where 0.5 was allowed and predicting no change gives 1.03", "least_change_taken_as_resolved": "0.65 eV"}}, "failed": {"barrier for electrons": "an error in a change of 1.63 eV, against a bar of 0.50 and 1.60 for predicting no change"}}, "known_limit": "Against 12 measured cases on GaN and SiC, ten of this method's conduction edges were within about 0.8 eV, as often high as low. MgO's was about 3 eV too low, and that of an oxide of Al and Ti 1.5 eV too high. So a change in the barrier for electrons between insulators was no better than predicting none.", "caveats": ["By our own rule, a cell is partly crystallised if its cations' strongest Bragg peak is over half a perfect crystal's. Glassy ones have 0.15 to 0.4 of it, and some lie between.", "The hybrid's gaps of these glasses can miss those of real films by about 2 eV either way. Silica's is 9.9 eV against a measured 8.9 (Afanas'ev and Stesmans, 2000), and MgO's barriers on GaN are 2.3 eV for holes and 0.1 for electrons, against a measured 1.2 and 2.8 (Supardan and colleagues, 2019)."], "against_photoemission": "This very pair wasn't compared. In the check's HfO₂ on GaN, the barrier for holes is 0.31 eV above the median of 2 series of measurements (whose values span 1.3 eV). Nitrogen moves the valence edge, and this design may miss by another amount.", "quench_ps": 13.8, "partly_crystallised": false, "strongest_bragg_peak_of_the_cations": 0.242, "barriers_ev": {"electrons": 1.196, "holes": 0.114}, "r2scan_gap_at_one_k_point_ev": 1.928, "largest_force_left_ev_angstrom": 0.067, "structure_from_learned_potential": {"lattice_angstrom": [[9.567, 5.524, 0.0], [-9.567, 5.524, 0.0], [0.0, 0.0, 44.51]], "sites_fractional": [["Ga", 0.9916, 0.5016, 0.6295], ["Ga", 0.1641, 0.8371, 0.6304], ["Ga", 0.9962, 0.0032, 0.6292], ["Ga", 0.163, 0.3329, 0.6281], ["Ga", 0.3275, 0.6667, 0.6268], ["Ga", 0.3289, 0.1711, 0.632], ["Ga", 0.4992, 0.5049, 0.6319], ["Ga", 0.6596, 0.8305, 0.6294], ["Ga", 0.4964, 0.004, 0.631], ["Ga", 0.6601, 0.3358, 0.6318], ["Ga", 0.8293, 0.6678, 0.6309], ["Ga", 0.8268, 0.1713, 0.6289], ["N", 0.159, 0.6682, 0.6152], ["N", 0.329, 0.0048, 0.6165], ["N", 0.1628, 0.167, 0.6153], ["N", 0.3318, 0.5003, 0.6157], ["N", 0.4959, 0.8354, 0.6156], ["N", 0.4955, 0.3363, 0.617], ["N", 0.6644, 0.6674, 0.6158], ["N", 0.8276, 0.0016, 0.6163], ["N", 0.6608, 0.1711, 0.6156], ["N", 0.8262, 0.5003, 0.6162], ["N", 0.9961, 0.8353, 0.6164], ["N", 0.9963, 0.3362, 0.6156], ["Ga", 0.165, 0.667, 0.5715], ["Ga", 0.3329, 0.001, 0.5725], ["Ga", 0.1669, 0.1663, 0.5716], ["Ga", 0.3341, 0.4998, 0.5717], ["Ga", 0.5002, 0.8345, 0.5717], ["Ga", 0.4995, 0.3336, 0.5728], ["Ga", 0.6664, 0.6663, 0.572], ["Ga", 0.8327, 0.0001, 0.572], ["Ga", 0.6655, 0.1675, 0.572], ["Ga", 0.8318, 0.4996, 0.5721], ["Ga", 0.9995, 0.8332, 0.5722], ["Ga", 0.9995, 0.3338, 0.5716], ["N", 0.0, 0.5, 0.5576], ["N", 0.1667, 0.8333, 0.5576], ["N", 0.0, 0.0, 0.5576], ["N", 0.1667, 0.3333, 0.5576], ["N", 0.3333, 0.6667, 0.5576], ["N", 0.3333, 0.1667, 0.5576], ["N", 0.5, 0.5, 0.5576], ["N", 0.6667, 0.8333, 0.5576], ["N", 0.5, 0.0, 0.5576], ["N", 0.6667, 0.3333, 0.5576], ["N", 0.8333, 0.6667, 0.5576], ["N", 0.8333, 0.1667, 0.5576], ["Ga", 0.0, 0.5, 0.5137], ["Ga", 0.1667, 0.8333, 0.5137], ["Ga", 0.0, 0.0, 0.5137], ["Ga", 0.1667, 0.3333, 0.5137], ["Ga", 0.3333, 0.6667, 0.5137], ["Ga", 0.3333, 0.1667, 0.5137], ["Ga", 0.5, 0.5, 0.5137], ["Ga", 0.6667, 0.8333, 0.5137], ["Ga", 0.5, 0.0, 0.5137], ["Ga", 0.6667, 0.3333, 0.5137], ["Ga", 0.8333, 0.6667, 0.5137], ["Ga", 0.8333, 0.1667, 0.5137], ["N", 0.1667, 0.6667, 0.4993], ["N", 0.3333, 1.0, 0.4993], ["N", 0.1667, 0.1667, 0.4993], ["N", 0.3333, 0.5, 0.4993], ["N", 0.5, 0.8333, 0.4993], ["N", 0.5, 0.3333, 0.4993], ["N", 0.6667, 0.6667, 0.4993], ["N", 0.8333, 1.0, 0.4993], ["N", 0.6667, 0.1667, 0.4993], ["N", 0.8333, 0.5, 0.4993], ["N", 0.0, 0.8333, 0.4993], ["N", 1.0, 0.3333, 0.4993], ["Ga", 0.1667, 0.6667, 0.4553], ["Ga", 0.3333, 1.0, 0.4553], ["Ga", 0.1667, 0.1667, 0.4553], ["Ga", 0.3333, 0.5, 0.4553], ["Ga", 0.5, 0.8333, 0.4553], ["Ga", 0.5, 0.3333, 0.4553], ["Ga", 0.6667, 0.6667, 0.4553], ["Ga", 0.8333, 1.0, 0.4553], ["Ga", 0.6667, 0.1667, 0.4553], ["Ga", 0.8333, 0.5, 0.4553], ["Ga", 0.0, 0.8333, 0.4553], ["Ga", 1.0, 0.3333, 0.4553], ["N", 0.0, 0.5, 0.4409], ["N", 0.1667, 0.8333, 0.4409], ["N", 0.0, 0.0, 0.4409], ["N", 0.1667, 0.3333, 0.4409], ["N", 0.3333, 0.6667, 0.4409], ["N", 0.3333, 0.1667, 0.4409], ["N", 0.5, 0.5, 0.4409], ["N", 0.6667, 0.8333, 0.4409], ["N", 0.5, 0.0, 0.4409], ["N", 0.6667, 0.3333, 0.4409], ["N", 0.8333, 0.6667, 0.4409], ["N", 0.8333, 0.1667, 0.4409], ["Ga", 0.0, 0.5, 0.397], ["Ga", 0.1667, 0.8333, 0.397], ["Ga", 0.0, 0.0, 0.397], ["Ga", 0.1667, 0.3333, 0.397], ["Ga", 0.3333, 0.6667, 0.397], ["Ga", 0.3333, 0.1667, 0.397], ["Ga", 0.5, 0.5, 0.397], ["Ga", 0.6667, 0.8333, 0.397], ["Ga", 0.5, 0.0, 0.397], ["Ga", 0.6667, 0.3333, 0.397], ["Ga", 0.8333, 0.6667, 0.397], ["Ga", 0.8333, 0.1667, 0.397], ["N", 0.1667, 0.6667, 0.3826], ["N", 0.3333, 1.0, 0.3826], ["N", 0.1667, 0.1667, 0.3826], ["N", 0.3333, 0.5, 0.3826], ["N", 0.5, 0.8333, 0.3826], ["N", 0.5, 0.3333, 0.3826], ["N", 0.6667, 0.6667, 0.3826], ["N", 0.8333, 1.0, 0.3826], ["N", 0.6667, 0.1667, 0.3826], ["N", 0.8333, 0.5, 0.3826], ["N", 0.0, 0.8333, 0.3826], ["N", 1.0, 0.3333, 0.3826], ["H", 0.3333, 1.0, 0.3597], ["H", 0.1667, 0.1667, 0.3597], ["H", 0.3333, 0.5, 0.3597], ["H", 0.5, 0.8333, 0.3597], ["H", 0.6667, 0.6667, 0.3597], ["H", 0.6667, 0.1667, 0.3597], ["H", 0.8333, 0.5, 0.3597], ["H", 0.0, 0.8333, 0.3597], ["H", 1.0, 0.3333, 0.3597], ["Ga", 0.0046, 0.4996, 0.9998], ["Ga", 0.1673, 0.8302, 0.0033], ["Ga", 0.0036, 0.9984, 0.998], ["Ga", 0.1705, 0.3303, 0.0025], ["Ga", 0.3365, 0.6662, 0.9983], ["Ga", 0.3381, 0.1635, 0.0019], ["Ga", 0.5, 0.4951, 0.0009], ["Ga", 0.6733, 0.8318, 0.0002], ["Ga", 0.505, 0.9935, 0.0001], ["Ga", 0.6664, 0.329, 0.9998], ["Ga", 0.8316, 0.6604, 0.0019], ["Ga", 0.8384, 0.1665, 0.9982], ["N", 0.1699, 0.664, 0.0147], ["N", 0.3385, 0.996, 0.0148], ["N", 0.1691, 0.1612, 0.0148], ["N", 0.3357, 0.5007, 0.0146], ["N", 0.5038, 0.8276, 0.0143], ["N", 0.5023, 0.3308, 0.0153], ["N", 0.6659, 0.6623, 0.0148], ["N", 0.8386, 0.9999, 0.0137], ["N", 0.6698, 0.1638, 0.014], ["N", 0.8357, 0.4953, 0.0144], ["N", 0.9987, 0.8308, 0.0145], ["N", 0.003, 0.3333, 0.0142], ["Ga", 0.1673, 0.6655, 0.0586], ["Ga", 0.3349, 0.9999, 0.0588], ["Ga", 0.1665, 0.1653, 0.0586], ["Ga", 0.334, 0.5009, 0.0584], ["Ga", 0.5003, 0.8323, 0.0582], ["Ga", 0.5007, 0.3334, 0.0588], ["Ga", 0.6662, 0.6663, 0.0586], ["Ga", 0.8343, 0.0005, 0.0578], ["Ga", 0.6674, 0.1663, 0.0579], ["Ga", 0.8337, 0.499, 0.0584], ["Ga", 0.9995, 0.8337, 0.0585], ["Ga", 0.9997, 0.3332, 0.0582], ["N", 0.0, 0.5, 0.0727], ["N", 0.1667, 0.8333, 0.0727], ["N", 0.0, 0.0, 0.0727], ["N", 0.1667, 0.3333, 0.0727], ["N", 0.3333, 0.6667, 0.0727], ["N", 0.3333, 0.1667, 0.0727], ["N", 0.5, 0.5, 0.0727], ["N", 0.6667, 0.8333, 0.0727], ["N", 0.5, 0.0, 0.0727], ["N", 0.6667, 0.3333, 0.0727], ["N", 0.8333, 0.6667, 0.0727], ["N", 0.8333, 0.1667, 0.0727], ["Ga", 0.0, 0.5, 0.1167], ["Ga", 0.1667, 0.8333, 0.1167], ["Ga", 0.0, 0.0, 0.1167], ["Ga", 0.1667, 0.3333, 0.1167], ["Ga", 0.3333, 0.6667, 0.1167], ["Ga", 0.3333, 0.1667, 0.1167], ["Ga", 0.5, 0.5, 0.1167], ["Ga", 0.6667, 0.8333, 0.1167], ["Ga", 0.5, 0.0, 0.1167], ["Ga", 0.6667, 0.3333, 0.1167], ["Ga", 0.8333, 0.6667, 0.1167], ["Ga", 0.8333, 0.1667, 0.1167], ["N", 0.1667, 0.6667, 0.1311], ["N", 0.3333, 1.0, 0.1311], ["N", 0.1667, 0.1667, 0.1311], ["N", 0.3333, 0.5, 0.1311], ["N", 0.5, 0.8333, 0.1311], ["N", 0.5, 0.3333, 0.1311], ["N", 0.6667, 0.6667, 0.1311], ["N", 0.8333, 1.0, 0.1311], ["N", 0.6667, 0.1667, 0.1311], ["N", 0.8333, 0.5, 0.1311], ["N", 0.0, 0.8333, 0.1311], ["N", 1.0, 0.3333, 0.1311], ["Ga", 0.1667, 0.6667, 0.175], ["Ga", 0.3333, 1.0, 0.175], ["Ga", 0.1667, 0.1667, 0.175], ["Ga", 0.3333, 0.5, 0.175], ["Ga", 0.5, 0.8333, 0.175], ["Ga", 0.5, 0.3333, 0.175], ["Ga", 0.6667, 0.6667, 0.175], ["Ga", 0.8333, 1.0, 0.175], ["Ga", 0.6667, 0.1667, 0.175], ["Ga", 0.8333, 0.5, 0.175], ["Ga", 0.0, 0.8333, 0.175], ["Ga", 1.0, 0.3333, 0.175], ["N", 0.0, 0.5, 0.1894], ["N", 0.1667, 0.8333, 0.1894], ["N", 0.0, 0.0, 0.1894], ["N", 0.1667, 0.3333, 0.1894], ["N", 0.3333, 0.6667, 0.1894], ["N", 0.3333, 0.1667, 0.1894], ["N", 0.5, 0.5, 0.1894], ["N", 0.6667, 0.8333, 0.1894], ["N", 0.5, 0.0, 0.1894], ["N", 0.6667, 0.3333, 0.1894], ["N", 0.8333, 0.6667, 0.1894], ["N", 0.8333, 0.1667, 0.1894], ["Ga", 0.0, 0.5, 0.2334], ["Ga", 0.1667, 0.8333, 0.2334], ["Ga", 0.0, 0.0, 0.2334], ["Ga", 0.1667, 0.3333, 0.2334], ["Ga", 0.3333, 0.6667, 0.2334], ["Ga", 0.3333, 0.1667, 0.2334], ["Ga", 0.5, 0.5, 0.2334], ["Ga", 0.6667, 0.8333, 0.2334], ["Ga", 0.5, 0.0, 0.2334], ["Ga", 0.6667, 0.3333, 0.2334], ["Ga", 0.8333, 0.6667, 0.2334], ["Ga", 0.8333, 0.1667, 0.2334], ["N", 0.1667, 0.6667, 0.2478], ["N", 0.3333, 1.0, 0.2478], ["N", 0.1667, 0.1667, 0.2478], ["N", 0.3333, 0.5, 0.2478], ["N", 0.5, 0.8333, 0.2478], ["N", 0.5, 0.3333, 0.2478], ["N", 0.6667, 0.6667, 0.2478], ["N", 0.8333, 1.0, 0.2478], ["N", 0.6667, 0.1667, 0.2478], ["N", 0.8333, 0.5, 0.2478], ["N", 0.0, 0.8333, 0.2478], ["N", 1.0, 0.3333, 0.2478], ["H", 0.3333, 1.0, 0.2707], ["H", 0.1667, 0.1667, 0.2707], ["H", 0.3333, 0.5, 0.2707], ["H", 0.5, 0.8333, 0.2707], ["H", 0.6667, 0.6667, 0.2707], ["H", 0.6667, 0.1667, 0.2707], ["H", 0.8333, 0.5, 0.2707], ["H", 0.0, 0.8333, 0.2707], ["H", 1.0, 0.3333, 0.2707], ["Zr", 0.2809, 0.511, 0.7578], ["Hf", 0.1712, 0.4782, 0.8672], ["Hf", 0.0189, 0.7202, 0.8721], ["O", 0.3481, 0.151, 0.9598], ["O", 0.2442, 0.2561, 0.841], ["Hf", 0.0033, 0.8307, 0.6984], ["Zr", 0.4519, 0.0026, 0.8776], ["O", 0.272, 0.1639, 0.9072], ["Hf", 0.4752, 0.3631, 0.7036], ["N", 0.9224, 0.0782, 0.8946], ["O", 0.6535, 0.3444, 0.6746], ["O", 0.9761, 0.489, 0.6722], ["O", 0.6208, 0.7554, 0.7544], ["N", 0.89, 0.133, 0.7831], ["Zr", 0.0473, 0.8694, 0.8093], ["O", 0.8102, 0.6417, 0.9601], ["O", 0.9961, 0.012, 0.6717], ["N", 0.6892, 0.0341, 0.7251], ["O", 0.3961, 0.1261, 0.8553], ["O", 0.4419, 0.5656, 0.7934], ["O", 0.5355, 0.9788, 0.9588], ["Zr", 0.413, 0.3718, 0.811], ["O", 0.1339, 0.6188, 0.8902], ["O", 0.0428, 0.912, 0.8958], ["O", 0.5178, 0.5231, 0.6735], ["O", 0.7902, 0.3225, 0.7932], ["O", 0.4089, 0.5138, 0.7251], ["O", 0.4717, 0.4644, 0.9595], ["O", 0.543, 0.2031, 0.9036], ["O", 0.209, 0.6283, 0.725], ["O", 0.3276, 0.7101, 0.7763], ["Hf", 0.5954, 0.6816, 0.7101], ["Hf", 0.1487, 0.1793, 0.7003], ["O", 0.9581, 0.1308, 0.7222], ["Zr", 0.9403, 0.9845, 0.7546], ["O", 0.871, 0.5045, 0.8539], ["Hf", 0.1914, 0.9962, 0.9343], ["Hf", 0.3035, 0.0802, 0.7529], ["O", 0.8154, 0.3243, 0.9035], ["Hf", 0.323, 0.4868, 0.9351], ["O", 0.215, 0.3476, 0.7887], ["Hf", 0.8345, 0.1783, 0.874], ["O", 0.8454, 0.6676, 0.6725], ["O", 0.5001, 0.2015, 0.7265], ["O", 0.4318, 0.6603, 0.9033], ["Hf", 0.9248, 0.2827, 0.7498], ["N", 0.9866, 0.6802, 0.7269], ["Hf", 0.6724, 0.1549, 0.9363], ["N", 0.3348, 0.6695, 0.9545], ["N", 0.7098, 0.7718, 0.8996], ["O", 0.0582, 0.4763, 0.7722], ["Hf", 0.0613, 0.1979, 0.8138], ["O", 0.7776, 0.025, 0.8419], ["O", 0.3482, 0.9152, 0.7355], ["Hf", 0.8326, 0.8979, 0.8632], ["Hf", 0.548, 0.592, 0.8766], ["Hf", 0.0115, 0.18, 0.9338], ["N", 0.4292, 0.2388, 0.7836], ["Hf", 0.5276, 0.8946, 0.7539], ["O", 0.4311, 0.8615, 0.8486], ["Hf", 0.182, 0.6951, 0.9336], ["O", 0.3022, 0.2538, 0.7304], ["O", 0.4781, 0.7779, 0.7141], ["N", 0.6264, 0.0086, 0.9015], ["O", 0.5538, 0.4331, 0.8498], ["O", 0.586, 0.881, 0.7981], ["Hf", 0.6602, 0.6885, 0.7933], ["Hf", 0.5629, 0.8318, 0.9276], ["Hf", 0.668, 0.357, 0.8681], ["O", 0.6646, 0.8209, 0.6713], ["O", 0.8015, 0.1611, 0.6704], ["Hf", 0.7047, 0.1011, 0.8067], ["O", 0.6959, 0.8257, 0.9581], ["Zr", 0.6322, 0.3391, 0.7644], ["N", 0.1085, 0.9987, 0.7272], ["O", 0.1988, 0.895, 0.7792], ["O", 0.6773, 0.4784, 0.9045], ["Zr", 0.4007, 0.713, 0.8209], ["O", 0.1644, 0.8837, 0.8477], ["N", 0.8513, 0.1773, 0.9557], ["O", 0.0131, 0.5318, 0.9567], ["O", 0.6333, 0.728, 0.8385], ["O", 0.6703, 0.1868, 0.8481], ["N", 0.0163, 0.9996, 0.954], ["O", 0.1655, 0.8381, 0.6728], ["O", 0.1775, 0.6004, 0.8305], ["Zr", 0.6384, 0.1624, 0.7005], ["O", 0.6432, 0.5008, 0.792], ["Zr", 0.9673, 0.4777, 0.8151], ["O", 0.0219, 0.0187, 0.8384], ["Hf", 0.1305, 0.7029, 0.7588], ["O", 0.4218, 0.4273, 0.9043], ["N", 0.7967, 0.3396, 0.7293], ["Hf", 0.8276, 0.4861, 0.9344], ["O", 0.9576, 0.6813, 0.9153], ["O", 0.3669, 0.5466, 0.8511], ["N", 0.0009, 0.3195, 0.8437], ["O", 0.8658, 0.8259, 0.7861], ["O", 0.2959, 0.6527, 0.6679], ["Hf", 0.4809, 0.3134, 0.9304], ["Hf", 0.2065, 0.0862, 0.8654], ["O", 0.9998, 0.6618, 0.7973], ["Zr", 0.3434, 0.8343, 0.6938], ["N", 0.6523, 0.4965, 0.7273], ["Hf", 0.7992, 0.0009, 0.6925], ["O", 0.1793, 0.3247, 0.9611], ["O", 0.1665, 0.8325, 0.9613], ["O", 0.5714, 0.0852, 0.7748], ["O", 0.1451, 0.3798, 0.908], ["N", 0.4884, 0.0053, 0.6729], ["O", 0.8884, 0.7542, 0.8469], ["O", 0.1196, 0.3672, 0.7277], ["N", 0.6587, 0.3267, 0.9569], ["O", 0.2888, 0.8962, 0.9094], ["Hf", 0.8199, 0.5094, 0.7043], ["O", 0.1071, 0.0632, 0.7847], ["Zr", 0.1409, 0.4911, 0.6906], ["Zr", 0.8563, 0.8079, 0.9322], ["O", 0.1516, 0.3298, 0.6702], ["O", 0.318, 0.2058, 0.673], ["O", 0.8252, 0.8443, 0.7172]]}, "structure_after_r2scan": {"lattice_angstrom": [[9.567, 5.524, 0.0], [-9.567, 5.524, 0.0], [0.0, 0.0, 44.51]], "sites_fractional": [["Ga", 0.9934, 0.5021, 0.6295], ["Ga", 0.1655, 0.8374, 0.6304], ["Ga", 0.9978, 0.0039, 0.6294], ["Ga", 0.1642, 0.3334, 0.6284], ["Ga", 0.3286, 0.6666, 0.627], ["Ga", 0.3302, 0.1716, 0.6322], ["Ga", 0.5009, 0.5048, 0.6319], ["Ga", 0.6612, 0.8309, 0.6296], ["Ga", 0.4975, 0.0041, 0.6314], ["Ga", 0.6617, 0.3362, 0.6318], ["Ga", 0.8308, 0.6685, 0.6311], ["Ga", 0.8283, 0.1714, 0.629], ["N", 0.1605, 0.6687, 0.6151], ["N", 0.3304, 0.0054, 0.6165], ["N", 0.1642, 0.1677, 0.6153], ["N", 0.3333, 0.5005, 0.6157], ["N", 0.4971, 0.8353, 0.6157], ["N", 0.4969, 0.3364, 0.6169], ["N", 0.6659, 0.6678, 0.6158], ["N", 0.829, 0.0019, 0.6162], ["N", 0.6623, 0.1714, 0.6157], ["N", 0.8277, 0.5009, 0.6162], ["N", 0.9975, 0.836, 0.6164], ["N", 0.9974, 0.3364, 0.6156], ["Ga", 0.1652, 0.6671, 0.5716], ["Ga", 0.3331, 0.0012, 0.5727], ["Ga", 0.1671, 0.1665, 0.5718], ["Ga", 0.3342, 0.4998, 0.5719], ["Ga", 0.5003, 0.8345, 0.572], ["Ga", 0.4996, 0.3336, 0.5729], ["Ga", 0.6666, 0.6663, 0.5722], ["Ga", 0.8328, 0.0002, 0.5721], ["Ga", 0.6655, 0.1675, 0.5722], ["Ga", 0.8319, 0.4997, 0.5723], ["Ga", 0.9997, 0.8333, 0.5724], ["Ga", 0.9996, 0.3338, 0.5718], ["N", 0.0, 0.5, 0.5576], ["N", 0.1667, 0.8333, 0.5576], ["N", 0.0, 0.0, 0.5576], ["N", 0.1667, 0.3333, 0.5576], ["N", 0.3333, 0.6667, 0.5576], ["N", 0.3333, 0.1667, 0.5576], ["N", 0.5, 0.5, 0.5576], ["N", 0.6667, 0.8333, 0.5576], ["N", 0.5, 0.0, 0.5576], ["N", 0.6667, 0.3333, 0.5576], ["N", 0.8333, 0.6667, 0.5576], ["N", 0.8333, 0.1667, 0.5576], ["Ga", 0.0, 0.5, 0.5137], ["Ga", 0.1667, 0.8333, 0.5137], ["Ga", 0.0, 0.0, 0.5137], ["Ga", 0.1667, 0.3333, 0.5137], ["Ga", 0.3333, 0.6667, 0.5137], ["Ga", 0.3333, 0.1667, 0.5137], ["Ga", 0.5, 0.5, 0.5137], ["Ga", 0.6667, 0.8333, 0.5137], ["Ga", 0.5, 0.0, 0.5137], ["Ga", 0.6667, 0.3333, 0.5137], ["Ga", 0.8333, 0.6667, 0.5137], ["Ga", 0.8333, 0.1667, 0.5137], ["N", 0.1667, 0.6667, 0.4993], ["N", 0.3333, 1.0, 0.4993], ["N", 0.1667, 0.1667, 0.4993], ["N", 0.3333, 0.5, 0.4993], ["N", 0.5, 0.8333, 0.4993], ["N", 0.5, 0.3333, 0.4993], ["N", 0.6667, 0.6667, 0.4993], ["N", 0.8333, 1.0, 0.4993], ["N", 0.6667, 0.1667, 0.4993], ["N", 0.8333, 0.5, 0.4993], ["N", 0.0, 0.8333, 0.4993], ["N", 1.0, 0.3333, 0.4993], ["Ga", 0.1667, 0.6667, 0.4553], ["Ga", 0.3333, 1.0, 0.4553], ["Ga", 0.1667, 0.1667, 0.4553], ["Ga", 0.3333, 0.5, 0.4553], ["Ga", 0.5, 0.8333, 0.4553], ["Ga", 0.5, 0.3333, 0.4553], ["Ga", 0.6667, 0.6667, 0.4553], ["Ga", 0.8333, 1.0, 0.4553], ["Ga", 0.6667, 0.1667, 0.4553], ["Ga", 0.8333, 0.5, 0.4553], ["Ga", 0.0, 0.8333, 0.4553], ["Ga", 1.0, 0.3333, 0.4553], ["N", 0.0, 0.5, 0.4409], ["N", 0.1667, 0.8333, 0.4409], ["N", 0.0, 0.0, 0.4409], ["N", 0.1667, 0.3333, 0.4409], ["N", 0.3333, 0.6667, 0.4409], ["N", 0.3333, 0.1667, 0.4409], ["N", 0.5, 0.5, 0.4409], ["N", 0.6667, 0.8333, 0.4409], ["N", 0.5, 0.0, 0.4409], ["N", 0.6667, 0.3333, 0.4409], ["N", 0.8333, 0.6667, 0.4409], ["N", 0.8333, 0.1667, 0.4409], ["Ga", 0.0, 0.5, 0.397], ["Ga", 0.1667, 0.8333, 0.397], ["Ga", 0.0, 0.0, 0.397], ["Ga", 0.1667, 0.3333, 0.397], ["Ga", 0.3333, 0.6667, 0.397], ["Ga", 0.3333, 0.1667, 0.397], ["Ga", 0.5, 0.5, 0.397], ["Ga", 0.6667, 0.8333, 0.397], ["Ga", 0.5, 0.0, 0.397], ["Ga", 0.6667, 0.3333, 0.397], ["Ga", 0.8333, 0.6667, 0.397], ["Ga", 0.8333, 0.1667, 0.397], ["N", 0.1667, 0.6667, 0.3826], ["N", 0.3333, 1.0, 0.3826], ["N", 0.1667, 0.1667, 0.3826], ["N", 0.3333, 0.5, 0.3826], ["N", 0.5, 0.8333, 0.3826], ["N", 0.5, 0.3333, 0.3826], ["N", 0.6667, 0.6667, 0.3826], ["N", 0.8333, 1.0, 0.3826], ["N", 0.6667, 0.1667, 0.3826], ["N", 0.8333, 0.5, 0.3826], ["N", 0.0, 0.8333, 0.3826], ["N", 1.0, 0.3333, 0.3826], ["H", 0.3333, 1.0, 0.3597], ["H", 0.1667, 0.1667, 0.3597], ["H", 0.3333, 0.5, 0.3597], ["H", 0.5, 0.8333, 0.3597], ["H", 0.6667, 0.6667, 0.3597], ["H", 0.6667, 0.1667, 0.3597], ["H", 0.8333, 0.5, 0.3597], ["H", 0.0, 0.8333, 0.3597], ["H", 1.0, 0.3333, 0.3597], ["Ga", 0.0053, 0.5005, 0.9996], ["Ga", 0.1679, 0.831, 0.0029], ["Ga", 0.0046, 0.9991, 0.9977], ["Ga", 0.1713, 0.3312, 0.0024], ["Ga", 0.3371, 0.6669, 0.9981], ["Ga", 0.3391, 0.1642, 0.0015], ["Ga", 0.5003, 0.4952, 0.0008], ["Ga", 0.6739, 0.8323, 0.0002], ["Ga", 0.5059, 0.9939, 1.0], ["Ga", 0.6671, 0.3298, 0.9995], ["Ga", 0.8319, 0.6606, 0.0016], ["Ga", 0.8395, 0.1667, 0.9978], ["N", 0.1706, 0.665, 0.0146], ["N", 0.3393, 0.9966, 0.0147], ["N", 0.1702, 0.1622, 0.0147], ["N", 0.3364, 0.5012, 0.0147], ["N", 0.5046, 0.8283, 0.0143], ["N", 0.5029, 0.3311, 0.0153], ["N", 0.6663, 0.6625, 0.0147], ["N", 0.8395, 0.0004, 0.0138], ["N", 0.6706, 0.1642, 0.0139], ["N", 0.8365, 0.496, 0.0144], ["N", 0.9993, 0.831, 0.0144], ["N", 0.0038, 0.3341, 0.0141], ["Ga", 0.1673, 0.6656, 0.0584], ["Ga", 0.335, 1.0, 0.0586], ["Ga", 0.1665, 0.1653, 0.0584], ["Ga", 0.334, 0.501, 0.0583], ["Ga", 0.5003, 0.8323, 0.058], ["Ga", 0.5007, 0.3333, 0.0587], ["Ga", 0.6662, 0.6663, 0.0585], ["Ga", 0.8345, 0.0006, 0.0576], ["Ga", 0.6675, 0.1664, 0.0577], ["Ga", 0.8337, 0.499, 0.0582], ["Ga", 0.9994, 0.8338, 0.0583], ["Ga", 0.9996, 0.3333, 0.058], ["N", 0.0, 0.5, 0.0727], ["N", 0.1667, 0.8333, 0.0727], ["N", 0.0, 0.0, 0.0727], ["N", 0.1667, 0.3333, 0.0727], ["N", 0.3333, 0.6667, 0.0727], ["N", 0.3333, 0.1667, 0.0727], ["N", 0.5, 0.5, 0.0727], ["N", 0.6667, 0.8333, 0.0727], ["N", 0.5, 0.0, 0.0727], ["N", 0.6667, 0.3333, 0.0727], ["N", 0.8333, 0.6667, 0.0727], ["N", 0.8333, 0.1667, 0.0727], ["Ga", 0.0, 0.5, 0.1167], ["Ga", 0.1667, 0.8333, 0.1167], ["Ga", 0.0, 0.0, 0.1167], ["Ga", 0.1667, 0.3333, 0.1167], ["Ga", 0.3333, 0.6667, 0.1167], ["Ga", 0.3333, 0.1667, 0.1167], ["Ga", 0.5, 0.5, 0.1167], ["Ga", 0.6667, 0.8333, 0.1167], ["Ga", 0.5, 0.0, 0.1167], ["Ga", 0.6667, 0.3333, 0.1167], ["Ga", 0.8333, 0.6667, 0.1167], ["Ga", 0.8333, 0.1667, 0.1167], ["N", 0.1667, 0.6667, 0.1311], ["N", 0.3333, 1.0, 0.1311], ["N", 0.1667, 0.1667, 0.1311], ["N", 0.3333, 0.5, 0.1311], ["N", 0.5, 0.8333, 0.1311], ["N", 0.5, 0.3333, 0.1311], ["N", 0.6667, 0.6667, 0.1311], ["N", 0.8333, 1.0, 0.1311], ["N", 0.6667, 0.1667, 0.1311], ["N", 0.8333, 0.5, 0.1311], ["N", 0.0, 0.8333, 0.1311], ["N", 1.0, 0.3333, 0.1311], ["Ga", 0.1667, 0.6667, 0.175], ["Ga", 0.3333, 1.0, 0.175], ["Ga", 0.1667, 0.1667, 0.175], ["Ga", 0.3333, 0.5, 0.175], ["Ga", 0.5, 0.8333, 0.175], ["Ga", 0.5, 0.3333, 0.175], ["Ga", 0.6667, 0.6667, 0.175], ["Ga", 0.8333, 1.0, 0.175], ["Ga", 0.6667, 0.1667, 0.175], ["Ga", 0.8333, 0.5, 0.175], ["Ga", 0.0, 0.8333, 0.175], ["Ga", 1.0, 0.3333, 0.175], ["N", 0.0, 0.5, 0.1894], ["N", 0.1667, 0.8333, 0.1894], ["N", 0.0, 0.0, 0.1894], ["N", 0.1667, 0.3333, 0.1894], ["N", 0.3333, 0.6667, 0.1894], ["N", 0.3333, 0.1667, 0.1894], ["N", 0.5, 0.5, 0.1894], ["N", 0.6667, 0.8333, 0.1894], ["N", 0.5, 0.0, 0.1894], ["N", 0.6667, 0.3333, 0.1894], ["N", 0.8333, 0.6667, 0.1894], ["N", 0.8333, 0.1667, 0.1894], ["Ga", 0.0, 0.5, 0.2334], ["Ga", 0.1667, 0.8333, 0.2334], ["Ga", 0.0, 0.0, 0.2334], ["Ga", 0.1667, 0.3333, 0.2334], ["Ga", 0.3333, 0.6667, 0.2334], ["Ga", 0.3333, 0.1667, 0.2334], ["Ga", 0.5, 0.5, 0.2334], ["Ga", 0.6667, 0.8333, 0.2334], ["Ga", 0.5, 0.0, 0.2334], ["Ga", 0.6667, 0.3333, 0.2334], ["Ga", 0.8333, 0.6667, 0.2334], ["Ga", 0.8333, 0.1667, 0.2334], ["N", 0.1667, 0.6667, 0.2478], ["N", 0.3333, 1.0, 0.2478], ["N", 0.1667, 0.1667, 0.2478], ["N", 0.3333, 0.5, 0.2478], ["N", 0.5, 0.8333, 0.2478], ["N", 0.5, 0.3333, 0.2478], ["N", 0.6667, 0.6667, 0.2478], ["N", 0.8333, 1.0, 0.2478], ["N", 0.6667, 0.1667, 0.2478], ["N", 0.8333, 0.5, 0.2478], ["N", 0.0, 0.8333, 0.2478], ["N", 1.0, 0.3333, 0.2478], ["H", 0.3333, 1.0, 0.2707], ["H", 0.1667, 0.1667, 0.2707], ["H", 0.3333, 0.5, 0.2707], ["H", 0.5, 0.8333, 0.2707], ["H", 0.6667, 0.6667, 0.2707], ["H", 0.6667, 0.1667, 0.2707], ["H", 0.8333, 0.5, 0.2707], ["H", 0.0, 0.8333, 0.2707], ["H", 1.0, 0.3333, 0.2707], ["Zr", 0.2852, 0.5118, 0.7576], ["Hf", 0.1755, 0.4806, 0.8669], ["Hf", 0.0235, 0.7222, 0.8721], ["O", 0.3498, 0.1513, 0.9598], ["O", 0.2484, 0.2591, 0.8409], ["Hf", 0.0079, 0.833, 0.6984], ["Zr", 0.455, 0.0042, 0.8769], ["O", 0.2739, 0.1658, 0.9072], ["Hf", 0.4793, 0.363, 0.7035], ["N", 0.9258, 0.0813, 0.8945], ["O", 0.6562, 0.3444, 0.6743], ["O", 0.9793, 0.4901, 0.6718], ["O", 0.6258, 0.7556, 0.7538], ["N", 0.8936, 0.1319, 0.7833], ["Zr", 0.0517, 0.8697, 0.8092], ["O", 0.8117, 0.6416, 0.9602], ["O", 0.9994, 0.0148, 0.6716], ["N", 0.6943, 0.0378, 0.7253], ["O", 0.3991, 0.1291, 0.8553], ["O", 0.4462, 0.5686, 0.7936], ["O", 0.5384, 0.9801, 0.9591], ["Zr", 0.4188, 0.3749, 0.8109], ["O", 0.1355, 0.6185, 0.8903], ["O", 0.047, 0.9144, 0.8958], ["O", 0.5212, 0.5227, 0.6732], ["O", 0.7945, 0.3206, 0.7924], ["O", 0.4126, 0.5143, 0.7249], ["O", 0.4711, 0.4629, 0.9597], ["O", 0.5452, 0.2042, 0.9033], ["O", 0.2137, 0.6286, 0.7252], ["O", 0.332, 0.7116, 0.7762], ["Hf", 0.5996, 0.6815, 0.7098], ["Hf", 0.1522, 0.1825, 0.7011], ["O", 0.9608, 0.131, 0.7227], ["Zr", 0.9443, 0.9845, 0.7548], ["O", 0.8744, 0.5055, 0.8536], ["Hf", 0.1941, 0.9972, 0.9338], ["Hf", 0.3089, 0.0807, 0.7529], ["O", 0.8178, 0.3257, 0.9036], ["Hf", 0.3254, 0.4878, 0.9348], ["O", 0.2196, 0.348, 0.7884], ["Hf", 0.8385, 0.1808, 0.8738], ["O", 0.849, 0.6701, 0.6724], ["O", 0.505, 0.2023, 0.7268], ["O", 0.4351, 0.6621, 0.9034], ["Hf", 0.9266, 0.2811, 0.7497], ["N", 0.9927, 0.6825, 0.7265], ["Hf", 0.6734, 0.155, 0.9361], ["N", 0.337, 0.6708, 0.9546], ["N", 0.7125, 0.7734, 0.8999], ["O", 0.063, 0.4771, 0.7721], ["Hf", 0.0664, 0.199, 0.8135], ["O", 0.7817, 0.027, 0.8422], ["O", 0.3536, 0.9167, 0.7353], ["Hf", 0.8359, 0.899, 0.8631], ["Hf", 0.5516, 0.5937, 0.8765], ["Hf", 0.0154, 0.1817, 0.9335], ["N", 0.4352, 0.2419, 0.7834], ["Hf", 0.5314, 0.893, 0.7538], ["O", 0.4386, 0.8664, 0.8476], ["Hf", 0.1847, 0.6966, 0.9334], ["O", 0.3072, 0.2544, 0.7304], ["O", 0.4829, 0.7796, 0.7135], ["N", 0.6276, 0.0096, 0.9013], ["O", 0.558, 0.4353, 0.8498], ["O", 0.5933, 0.8762, 0.7978], ["Hf", 0.6642, 0.6933, 0.7934], ["Hf", 0.5666, 0.8329, 0.9274], ["Hf", 0.6724, 0.3593, 0.8679], ["O", 0.6699, 0.8221, 0.6712], ["O", 0.8056, 0.1611, 0.6704], ["Hf", 0.7064, 0.0986, 0.8068], ["O", 0.6981, 0.8262, 0.9585], ["Zr", 0.6371, 0.3433, 0.7644], ["N", 0.1133, 0.0012, 0.7271], ["O", 0.2022, 0.895, 0.7789], ["O", 0.6801, 0.4795, 0.9045], ["Zr", 0.4036, 0.7139, 0.8207], ["O", 0.1689, 0.8855, 0.8476], ["N", 0.8534, 0.1771, 0.9553], ["O", 0.0152, 0.5331, 0.957], ["O", 0.64, 0.7301, 0.839], ["O", 0.6725, 0.1878, 0.848], ["N", 0.019, 0.0009, 0.9539], ["O", 0.1693, 0.8402, 0.6724], ["O", 0.1809, 0.6031, 0.8307], ["Zr", 0.6426, 0.1635, 0.7008], ["O", 0.6458, 0.5033, 0.792], ["Zr", 0.9706, 0.4769, 0.8148], ["O", 0.0257, 0.0202, 0.8385], ["Hf", 0.1331, 0.7022, 0.759], ["O", 0.425, 0.4295, 0.9043], ["N", 0.8031, 0.3424, 0.7288], ["Hf", 0.8305, 0.4865, 0.934], ["O", 0.9602, 0.6826, 0.9153], ["O", 0.3712, 0.5498, 0.8511], ["N", 0.0053, 0.3224, 0.8432], ["O", 0.8701, 0.8252, 0.7861], ["O", 0.296, 0.6516, 0.6679], ["Hf", 0.483, 0.3142, 0.9299], ["Hf", 0.2103, 0.0893, 0.8651], ["O", 0.0038, 0.6625, 0.7974], ["Zr", 0.3457, 0.8337, 0.694], ["N", 0.6563, 0.4979, 0.7271], ["Hf", 0.8032, 0.0015, 0.6929], ["O", 0.1803, 0.3275, 0.9612], ["O", 0.1695, 0.8346, 0.9612], ["O", 0.5706, 0.0783, 0.7755], ["O", 0.1494, 0.3815, 0.9076], ["N", 0.492, 0.0051, 0.6731], ["O", 0.8935, 0.7561, 0.8471], ["O", 0.1238, 0.3664, 0.7277], ["N", 0.661, 0.3277, 0.9568], ["O", 0.2902, 0.8959, 0.9088], ["Hf", 0.8253, 0.5115, 0.7043], ["O", 0.1107, 0.0633, 0.785], ["Zr", 0.142, 0.4907, 0.6911], ["Zr", 0.858, 0.8075, 0.9322], ["O", 0.1525, 0.3308, 0.67], ["O", 0.3208, 0.2078, 0.6729], ["O", 0.8299, 0.8459, 0.7172]]}, "definitions": "The barrier for holes is the channel's valence edge less the insulator's, and that for electrons is the insulator's conduction edge less the channel's. By our own rule, the glass's valence edge passes over one filled level for every 20 anions, which in oxides usually puts it 0.2 to 0.7 eV under the highest, and with nitrogen can put it further. Its conduction edge passes over up to as many empty levels that are spread over fewer than ten atoms.", "run_times": ["r²SCAN and HSE06 on the channel's crystal (4 atoms): 11 s on 16 vCPUs (Intel Xeon).", "melt, quench and vibrations of the glass with PET-MAD, 6 runs (104 atoms): 1,671 to 1,793 s each on 4 vCPUs (AMD EPYC).", "r²SCAN relaxation of the glass in the DFT code, 6 runs (104 atoms): 135 to 798 s each on 16 vCPUs (AMD EPYC, Intel Xeon).", "levels of the glass in the DFT code, once with HSE06 and twice with dielectric-dependent PBE0, 6 runs (104 atoms): 417 to 1,026 s each on 16 vCPUs (AMD EPYC, Intel Xeon).", "melt and quench of the insulator on the channel with PET-MAD, 10 runs (289 atoms): 794 to 3,330 s each on 16 vCPUs (AMD EPYC, Intel Xeon).", "r²SCAN relaxation of the stack in the DFT code, 10 runs (379 atoms): 607 to 1,836 s each on 16 vCPUs (AMD EPYC, Intel Xeon)."]}